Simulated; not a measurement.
{"formula": "Li5Cr2V5O12", "space_group": "P1", "property": "magnetic ground state among collinear orders", "method": {"name": "r²SCAN+U (U = 1 eV on Cr and 1 eV on V)", "program": "dft", "known_error": "On oxides and halides with a U in our tests, it told rightly whether a magnet has a net moment or is an antiferromagnet in 158 of 184, missed measured ordered moments by 0.3 μB on average, and gave an order to 10 of 11 that really have none. Its competing phases and elements may have used any of our builds. Put on one zero, their energies agreed within 0.13 meV per atom in nine of ten, but about one magnetic run in fifty ended in another state."}, "notes": ["The moments are spins alone, and a site's is that within a sphere whose radius is about 0.4 of its atom's shortest bond.", "A label such as Cr2 counts that element's sites, in the structure's order.", "In our tests on oxides, the gap in r²SCAN with a U missed measured ones by 0.5 eV on average, and was about as often too wide as too narrow.", "With a U, an order of the d orbitals can distort a crystal far more than it really does."], "caution": "Some of these results are doubtful; see the notes after them.", "structure": {"cell": {"a": 5.056, "b": 5.103, "c": 9.726, "alpha": 85.24, "beta": 78.37, "gamma": 60.49}, "sites": [["Li", "1a", 0, 0, 0], ["Li", "1a", 0.0888, 0.315, 0.7607], ["Li", "1a", 0.2364, 0.008, 0.2402], ["Li", "1a", 0.575, 0.345, 0.2402], ["Li", "1a", 0.7704, 0.9772, 0.7605], ["Cr", "1a", 0.1605, 0.6724, 0.4967], ["Cr", "1a", 0.6615, 0.6673, 0.9997], ["V", "1a", 0.3398, 0.3246, 0.9998], ["V", "1a", 0.4186, 0.6612, 0.7512], ["V", "1a", 0.4932, 0.0077, 0.4959], ["V", "1a", 0.8257, 0.3377, 0.504], ["V", "1a", 0.9034, 0.6847, 0.2487], ["O", "1a", 0.0535, 0.6429, 0.8815], ["O", "1a", 0.1228, 0.9866, 0.6215], ["O", "1a", 0.1939, 0.3563, 0.3773], ["O", "1a", 0.2898, 0.6639, 0.122], ["O", "1a", 0.3936, 0.9745, 0.8778], ["O", "1a", 0.4285, 0.36, 0.6178], ["O", "1a", 0.5362, 0.6658, 0.378], ["O", "1a", 0.6118, 0.9976, 0.1177], ["O", "1a", 0.6973, 0.343, 0.8797], ["O", "1a", 0.7889, 0.6758, 0.6179], ["O", "1a", 0.8883, 0.9955, 0.3774], ["O", "1a", 0.9497, 0.3642, 0.1212]], "relaxed_in": "r²SCAN+U (U = 1 eV on Cr and 1 eV on V)", "starting_structure": "a calculated one from the Materials Project"}, "values": {"magnetic_order": "antiferromagnetic", "kind_of_order_is_decided_in_this_method": true, "net_moment_μB_per_formula_unit": 0.0, "site_moments_μB": {"Cr2": [2.38, -2.38], "Cr1": [2.4, -2.4], "V1": [1.51, -1.51], "V3": [1.87, -1.87], "V4": [1.84, -1.84], "V5": [1.72, -1.72], "V2": [1.78, -1.78], "O2": [0.03, -0.03]}, "list_of_orders": [{"order": "the ground state's order (spins opposed in all of the V3–V4 pairs at 2.91 Å, none of the V1–V2 pairs at 2.94 Å, all of the Cr2–V1 pairs at 2.95 Å, none of the Cr1–V4 pairs at 2.95 Å, all of the Cr2–V2 pairs at 4.08 Å, all of the Cr2–V5 pairs at 4.09 Å and all of the Cr1–V5 pairs at 4.11 Å)", "energy_meV_per_magnetic_atom": -83}, {"order": "spins opposed in all of the V3–V4 pairs at 2.91 Å, none of the V1–V2 pairs at 2.94 Å, all of the Cr2–V1 pairs at 2.95 Å, all of the Cr1–V4 pairs at 2.95 Å, all of the Cr2–V2 pairs at 4.08 Å, all of the Cr2–V5 pairs at 4.09 Å and none of the Cr1–V5 pairs at 4.11 Å", "energy_meV_per_magnetic_atom": -83}, {"order": "spins opposed in all of the V3–V4 pairs at 2.91 Å, none of the V1–V2 pairs at 2.94 Å, half of the Cr2–V1 pairs at 2.95 Å, all of the Cr1–V4 pairs at 2.95 Å, all of the Cr2–V2 pairs at 4.08 Å, all of the Cr2–V5 pairs at 4.09 Å and all of the Cr1–V5 pairs at 4.11 Å", "energy_meV_per_magnetic_atom": -80}, {"order": "Cr opposed to V (spins opposed in none of the V3–V4 pairs at 2.91 Å, none of the V1–V2 pairs at 2.94 Å, all of the Cr2–V1 pairs at 2.95 Å, all of the Cr1–V4 pairs at 2.95 Å, all of the Cr2–V2 pairs at 4.08 Å, all of the Cr2–V5 pairs at 4.09 Å and all of the Cr1–V5 pairs at 4.11 Å)", "energy_meV_per_magnetic_atom": -65}, {"order": "parallel spins", "energy_meV_per_magnetic_atom": 0}]}, "ground_state": {"method": "r²SCAN+U", "program": "dft", "energy_above_hull_meV_per_atom": 15}, "notes_on_the_results": {"notes": ["By their coarse meshes of k-points, the list's energies can be several meV off.", "The crystal's relaxation began in space group C2 with 24 atoms in the primitive cell, and didn't keep that symmetry.", "Spins are parallel out to 2.84 Å, and opposed in all of the Cr2–V1 pairs at 2.92 Å and in all of the V3–V4 pairs at 2.92 Å. The pairs that O bridges at over 140° are Cr–O–V at 4.07 Å (174 to 177°), 3/4 opposed; V–O–V at 4.12 Å (175°) and 4.24 Å (175 to 176°), all parallel; and V–O–V at 4.14 Å (172 to 175°), 2/3 opposed.", "This is the lowest state found from 51 collinear starts. The list's distances and energies, per Cr or V atom, are from rougher runs with fewer k-points, on the structure relaxed from parallel spins. With the two compared states relaxed and with the full k-points, this state lies 102 meV per Cr or V atom below parallel spins. The list leaves out further states, from −80 up.", "The electrons with a U may settle in several states, and this is the lowest that a search found in this cell. The orbitals with a U have less symmetry than the starting structure, and the atoms were free to follow."]}}